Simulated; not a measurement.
{"formula": "Co(CH4N2S)2(SCN)2", "space_group": "P-1", "property": "lattice thermal conductivity", "of": {"temperature_K": 600}, "method": {"name": "the phonons' Boltzmann equation with three-phonon, four-phonon and isotope scattering but none by spins, and wave-like tunnelling between branches, on forces from r²SCAN+rVV10", "program": "The DFT code, phono3py 4.13 and FourPhonon 1.3, with our own scripts for the force constants", "known_error": "In our tests near 300 K, some in PBEsol, crystals that were too anharmonic for this method or had imaginary modes came out at 0.3 to 4 times the measured value."}, "notes": ["The forces are those of the antiferromagnetic state that was calculated, at 0 K. Heat that the spins carry is left out, and so is their scattering of phonons. That scattering would lower the lattice's part, above all where the spins are disordered. In our test at 300 K, MnF₂, MnO and MnTe, and NiO and Fe₂O₃ with a U, came out at 0.7 to 1.4 times their measured conductivities, but Cr₂O₃ at 3.4 times.", "An element's sites are numbered in the order in which the structure lists them.", "Wavevectors q are in the reciprocal axes of the conventional cell.", "The remaining notes are on the crystal's structure and ground state.", "Without a U, the gap in r²SCAN+rVV10 of a compound with moments on an open d shell can be several times too narrow.", "r²SCAN+rVV10 can choose the wrong magnetic order, or give one to a crystal that really has none."], "caution": "Some of these results are doubtful; see the notes after them.", "structure": {"cell": {"a": 3.785, "b": 7.47, "c": 10.063, "alpha": 92.1, "beta": 98.39, "gamma": 105.64}, "sites": [["Co", "1a", 0, 0, 0], ["C", "2i", 0.0587, 0.1799, 0.2902], ["C", "2i", 0.4744, 0.7036, 0.1946], ["N", "2i", 0.0954, 0.099, 0.1926], ["N", "2i", 0.4174, 0.4496, 0.7901], ["N", "2i", 0.4386, 0.8031, 0.3003], ["H", "2i", 0.3649, 0.4969, 0.6981], ["H", "2i", 0.3603, 0.9213, 0.2857], ["H", "2i", 0.4026, 0.5298, 0.8717], ["H", "2i", 0.5185, 0.7724, 0.3957], ["S", "2i", 0.0092, 0.2908, 0.424], ["S", "2i", 0.383, 0.7713, 0.0328]], "relaxed_in": "r²SCAN+rVV10", "starting_structure": "a measured one from the Crystallography Open Database"}, "values": {"conductivity_W_per_m_K": null}, "ground_state": {"method": "r²SCAN+rVV10", "program": "dft", "energy_above_hull_meV_per_atom": 109, "magnetic_order": "antiferromagnetic"}, "notes_on_the_results": {"notes": ["The conductivity isn't settled, since the calculation gives its phonons a mean width of 50.9% of their frequencies, counting none as over 100%, which is too wide for the method, whose limit is 8%. That width may be the method's error, since the crystal has stiff bonds, with phonons up to 3546 cm⁻¹, and where such bonds swing, as in a molecular ion, this method can overstate four-phonon scattering. Without four-phonon scattering, whose calculated rates are unsure once they are so high, the mean width would be 5.7%. The fitted force constants give no imaginary phonon.", "Much of the heat would pass by tunnelling between modes, which this method overestimates in a crystal of weakly bound layers, chains or molecules. The solution itself came to 1.84 W/(m K), as a mean over directions. That and the figures below may be far off, and count as no values. In our tests, crystals that were too anharmonic mostly came out at 0.4 to 0.9 times their measured conductivities, but CuI at 4 times. The force constants were fitted to the forces in 70 randomly displaced supercells, with Born charges found by perturbation theory with PBEsol+U, on the crystal as relaxed in that, with a U of 3.32 eV on Co.", "By direction, the solution came to 0.94 W/(m K) along a, 2.29 along b and 2.71 along c, and its principal values are 0.29, 2.38 and 2.85. The lowest lies 18° from the normal to b and c. The lowest isn't settled, since much of it is tunnelling between modes, which this method overestimates across weakly bound layers or chains. The middle principal value, 2.38, may be too high, since 94% of it is tunnelling between modes, which this method overestimates across weakly bound chains or molecules.", "The heat capacity is 2.50 MJ/(m³ K). In displacements as large as classical thermal motion's, the cubic forces are 23% of the harmonic ones. The strongest bonds set that figure, which says little of a loosely held atom. Over all the modes, most of which carry little heat, the phonons' widths are on average 50.9% of their frequencies, and would be 5.7% without four-phonon scattering. Four-phonon collisions make 56% of the scattering of those that carry the heat.", "Half of the heat is carried by phonons below 38 cm⁻¹, and nine tenths below 98, in a spectrum that reaches 3546 and whose widest gap runs from 2126 to 3381. Half is carried by free paths of over 3.4 nm, in modes that hold 0.28% of the heat capacity. Half is carried by phonons that are faster than 2.4 km/s, and half by those that live longer than 1.2 ps. These medians follow whichever modes still carry the heat, so more scattering can raise them.", "By frequency, 61% of the heat is carried below 40 cm⁻¹, and from there, in steps of 20 cm⁻¹, the shares are 19, 5, 5, 3, 1 and 1%, with 4% above 160. By branch, counted from the lowest at each wavevector, the first 6 carry 22, 35, 23, 3, 2 and 3%, and the other 63 together 11%.", "These are the 8 modes with the largest shares of the heat on this mesh of 275 wavevectors, each with its number of equivalent wavevectors, its frequency, speed and lifetime, and their joint share: branch 2 at q = (0, 0, 1/5), ×2, 22 cm⁻¹, 3.1 km/s, 5.4 ps, 6.0%; branch 3 at q = (0, 0, 1/5), ×2, 34 cm⁻¹, 4.7 km/s, 2.3 ps, 5.9%; branch 2 at q = (1/11, −1/11, 0), ×2, 23 cm⁻¹, 3.0 km/s, 3.3 ps, 4.2%; branch 2 at q = (1/11, 6/55, 0), ×2, 25 cm⁻¹, 2.8 km/s, 3.5 ps, 4.2%; branch 3 at q = (0, 1/5, 0), ×2, 38 cm⁻¹, 4.2 km/s, 1.4 ps, 4.0%; branch 3 at q = (1/11, 6/55, 0), ×2, 40 cm⁻¹, 3.5 km/s, 1.8 ps, 3.2%; branch 2 at q = (1/11, 6/55, −1/5), ×2, 30 cm⁻¹, 2.7 km/s, 2.6 ps, 2.7%; branch 2 at q = (0, 1/5, −1/5), ×2, 26 cm⁻¹, 2.4 km/s, 2.9 ps, 2.4%. The modes nearest Γ also stand for the longer waves that the mesh misses, so their shares, and those of the lowest frequencies, depend on the mesh. The four-phonon rates are sampled at random, so the lifetime and share of a mode that is scattered mostly that way can be far off.", "It would be 17% higher without four-phonon scattering, the same with one isotope of each element, and the same by relaxation times. Tunnelling between modes gives 92% of it, or 1.7 W/(m K), which is left out of the shares of the heat above. In grains of 100 nm, whose walls scatter every phonon, it is 1.83 W/(m K), or 99% as much. That includes 1.7 W/(m K) of tunnelling, which was calculated again with the walls' scattering added to the modes' widths. Of the heat in those grains, tunnelling aside, half is carried below 38 cm⁻¹ and nine tenths below 101, and the lowest three branches carry 79%. Tunnelling isn't calculated again for the mean values without four-phonon scattering and with one isotope of each element, but is held at 1.7 W/(m K).", "By the fitted force constants, the lowest optical mode at Γ is 61 cm⁻¹, with 64% of its kinetic energy on S (51% on S1 and 13% on S2) and 26% on Co; and the lowest mode of the waves that double the cell, at q = (0, 0, 1/2), is 27 cm⁻¹, with 33% of its kinetic energy on S (29% on S2), 29% on Co, 24% on N (10% on N1) and 12% on C. Under 40 cm⁻¹ the fit can be off by tens of cm⁻¹, and can hide a weak instability. A mode can be low because its atoms are heavy, so these shares needn't show which atom is held most loosely.", "At 600 K its phonons are strongly damped. Heat then also shifts their frequencies, which is left out, and can change the value by a third or more. The widths and the four-phonon share may be too high, and the conductivity too low, since the crystal has stiff bonds, with phonons up to 3546 cm⁻¹, and where such bonds swing, as in a molecular ion, this method can overstate four-phonon scattering. Hydrogen's zero-point motion is large, and its effect on the force constants is left out. In our test, r²SCAN gave LiH 1.5 times its measured conductivity, and NaH 3 times a pressed pellet's.", "A separate calculation of its harmonic spectrum, by frozen waves, found no imaginary mode at its own wavevectors."]}, "run_times": {"this_property": ["Drawing of randomly displaced supercells: 6 s on 4 vCPUs (AMD EPYC).", "r²SCAN+rVV10 single point, 74 runs (spin-polarised): from 30 s (138 atoms, 4 k-points) to 4.1 min (230 atoms, 9 k-points) on 16 vCPUs (AMD EPYC), summing to 1.7 h.", "PBEsol+U single point, 2 runs (46 atoms, 18 k-points, spin-polarised): 10 to 11 s each on 16 vCPUs (AMD EPYC).", "PBEsol+U search for the lowest filling of the orbitals (46 atoms, 8 k-points, spin-polarised, light settings): 32 s on 4 vCPUs (AMD EPYC).", "PBEsol+U relaxation, 2 runs (46 atoms, spin-polarised): 28 s (80 k-points, 2 steps) and 44 s (18 k-points, 12 steps) on 16 vCPUs (AMD EPYC).", "PBEsol+U single point with band energies, 3 runs (46 atoms, 80 k-points, spin-polarised): from 30 s (bands at 15 k-points) to 47 s (bands at 87 k-points) on 16 vCPUs (AMD EPYC), summing to 1.9 min.", "PBEsol+U DFPT permittivity and Born charges with their ground state (46 atoms, 32 k-points, further k-points of its own for the field's response, spin-polarised): 3.2 min on 16 vCPUs (AMD EPYC).", "phono3py and FourPhonon, phonon Boltzmann transport with three-phonon scattering and randomly sampled four-phonon processes, after a fit of force constants to given forces (23 atoms, 275 three-phonon q-points): 14 min on 16 vCPUs (AMD EPYC).", "Together these used 32 vCPU-hours."]}}